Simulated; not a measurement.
{"formula": "NaBN2H6", "space_group": "P2_1/c", "property": "elastic stiffness", "method": {"name": "r²SCAN, from the stresses under strains of about 1% with the atoms relaxed, at 0 K", "program": "dft", "known_error": "In our tests of r²SCAN on semiconductors and insulators without moments, the bulk modulus was typically 6% from the measured one (167 crystals), and the shear modulus 4%, mostly too high (57)."}, "notes": ["The constants are the independent ones, in Voigt's notation, with x along a and y in the plane of a and b.", "The first three moduli are a polycrystal's, as Hill's means of Reuss's and Voigt's bounds, and they give the sound speeds and the Debye temperature. The hydrostatic bulk modulus is a single crystal's, in the limit of zero pressure. The minimum conductivity is Cahill's estimate of what vibrations alone would carry in the same solid fully disordered, at high temperature, and isn't the crystal's.", "An elastically stable crystal can still have unstable vibrations.", "The remaining notes are on the crystal's structure and ground state.", "The gap in r²SCAN is typically 20 to 30% too narrow, by our tests."], "caution": "Some of these results are doubtful; see the notes after them.", "structure": {"cell": {"a": 5.032, "b": 7.804, "c": 10.152, "beta": 116.59}, "sites": [["Na", "4e", 0.1423, 0.0921, 0.3278], ["B", "4e", 0.1556, 0.737, 0.9589], ["N", "4e", 0.0693, 0.6936, 0.5756], ["N", "4e", 0.3103, 0.6005, 0.692], ["H", "4e", 0.0652, 0.1775, 0.6453], ["H", "4e", 0.0989, 0.1074, 0.9686], ["H", "4e", 0.2671, 0.6498, 0.4117], ["H", "4e", 0.3427, 0.6228, 0.0126], ["H", "4e", 0.4298, 0.6872, 0.7713], ["H", "4e", 0.452, 0.5575, 0.652]], "relaxed_in": "r²SCAN", "starting_structure": "a measured one from the Crystallography Open Database"}, "values": {"bulk_modulus_GPa": 17.4, "shear_modulus_GPa": 7.7, "young_modulus_GPa": 20.1, "poisson_ratio": 0.31, "elastically_stable": true, "elastic_constants_GPa": {"C11": 18.9, "C12": 11.4, "C13": 13.8, "C22": 29.0, "C23": 14.9, "C33": 36.7, "C44": 14.0, "C55": 10.5, "C66": 7.5, "C15": 2.1, "C25": -2.9, "C35": -7.5, "C46": -5.8}, "density_g_per_cm3": 1.26, "hydrostatic_bulk_modulus_GPa": 16.4, "bulk_modulus_bounds_GPa": [16.4, 18.3], "shear_modulus_bounds_GPa": [6.0, 9.4], "universal_anisotropy_index": 2.9, "bulk_over_shear_modulus": 2.25, "young_moduli_along_x_y_z_GPa": [9.6, 20.0, 18.3], "linear_compressibilities_along_x_y_z_per_TPa": [38.0, 16.3, 6.68], "longitudinal_sound_speed_km_per_s": 4.67, "transverse_sound_speed_km_per_s": 2.47, "mean_sound_speed_km_per_s": 2.76, "debye_temperature_K": 396, "minimum_lattice_thermal_conductivity_W_per_m_K": 1.2}, "ground_state": {"method": "r²SCAN", "program": "dft", "energy_above_hull_meV_per_atom": 218, "magnetic_order": "none"}, "notes_on_the_results": {"notes": ["The crystal is so anisotropic that its polycrystal's shear modulus, and what follows from that, is only a rough guide."]}, "run_times": {"this_property": ["r²SCAN relaxation in a fixed cell for the elastic constants, 9 runs (40 atoms, 60 k-points): from 17 s (2 steps) to 33 s (7 steps) on 16 vCPUs (AMD EPYC), summing to 4.1 min."]}}